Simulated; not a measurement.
{"formula": "KScO2", "space_group": "R-3m", "property": "point defect", "of": {"defect": "Zr on Sc's site"}, "method": {"name": "HSE06 supercell at one k-point, with the atoms held where r²SCAN left them after a search in PBEsol, and corrected for its size", "program": "VASP 6.6.1, with our DFT code for the band gap and the permittivities, and pydefect 0.10.1 for the correction"}, "notes": ["Charges from +1 to −1 were calculated, in a supercell of 64 atoms whose images lie 9.6 Å apart. There, at one mean-value k-point, away from Γ, VASP relaxed nine defect structures with PBEsol, and then, with r²SCAN, the best at each charge that the defect held. A relaxation stops, often at its first step in the second functional, once it is predicted to gain under 4 meV more in the first or 8 meV in the second, and that gain is counted. One that runs out of steps may have up to 50 meV left. The size correction (after Kumagai and Oba) uses a static permittivity of 8.4 to 19.0 by axis.", "Only the nearest neighbours are listed, so longer bonds may be left out.", "The remaining notes are on the crystal's structure and ground state.", "The gap in r²SCAN is typically 20 to 30% too narrow, by our tests."], "caution": "Some of these results are doubtful; see the notes after them.", "values": {"host_band_gap_eV": 5.36, "stable_charges": [1, 0], "further_charges_may_be_stable": true, "transition_levels": [{"charges": "+1/0", "above_valence_band_eV": null, "below_conduction_band_eV": null}]}, "structure": {"cell": {"a": 3.213, "c": 18.314}, "sites": [["K", "3a", 0, 0, 0], ["Sc", "3b", 0, 0, 0.5], ["O", "6c", 0, 0, 0.226]], "relaxed_in": "r²SCAN", "starting_structure": "a calculated one from the Materials Project"}, "ground_state": {"method": "r²SCAN", "program": "our DFT code", "energy_above_hull_meV_per_atom": 0, "magnetic_order": "none"}, "notes_on_the_results": {"notes": ["VASP then ran HSE06 on three of the defect's structures and on the perfect cell, with the atoms held. Those are the states that were stable in r²SCAN or might become so, with any other spin that lay lowest in PBEsol but that neither of the two could hold, and the hybrid hasn't tested any other charge. The valence-band top is the perfect cell's highest level, moved by r²SCAN's step from its k-point to the true top, and the gap of 5.4 eV is HSE06's by our DFT code.", "As the Fermi level rises through the gap, the defect's charge goes from +1 to 0. (+1/0) isn't settled: at a charge of 0, the study in r²SCAN, with self-interaction taken out, traps its electron, and the hybrid binds it less than that study does, and by under 0.6 eV if at all, on a structure from that study. It isn't known whether the defect can turn negative.", "Counting from the valence-band top, the study from r²SCAN's energies, in the same gap, has (+1/0) at 4.69 eV. That study's energy at a charge of 0 isn't plain r²SCAN's, whose self-interaction tends to spread a carrier. The trapped electron's energy is taken from its orbital, as calculated in the same structure without that carrier.", "At a charge of +1, it has 6 O at 2.12 Å, where Sc had 6 O at 2.15 Å.", "With self-interaction taken out, the study in r²SCAN traps an electron 0.67 eV from the conduction-band bottom, at a charge of 0. Methods can differ by half an eV or more on such a carrier, even on one structure.", "Where Zr has a partly filled d or f shell, its levels are less sure, since its structures and spins come from semilocal functionals, and a hybrid too can misplace such a shell. At a charge of −1 the extra electrons spread widely from each of the search's usual starting structures that settled in PBEsol, whose conduction band lies too low. So three distorted starting structures were relaxed again at a k-point where that band lies 0.40 eV higher. None gave a settled structure with those electrons localised in the gap. A DX centre isn't ruled out.", "These further numbers aren't settled. A state at a charge of 0 isn't counted, since a carrier is bound less than in r²SCAN with its self-interaction taken out. If it is counted, then by HSE06's own states, at +1 and 0, (+1/0) lies 0.26 eV below the conduction-band bottom.", "No starting structure put a second electron into the first one's distortion, so a state with two may lie lower than any here, which would deepen its level or add one.", "HSE06 often makes so wide a gap too narrow, by a few tenths of an eV or, in the widest, by over 2 eV, so levels may lie further from one edge or both than is given, and one just inside the true gap may be missed."], "on_the_method": {"known_error": "Twenty donors' levels were 0.13 eV from measured ones on average, but the eight deeper than 0.1 eV were 0.3 off and the worst 1.2."}}, "run_times": {"this_property": ["Our DFT code, r²SCAN single point (4 atoms, 196 k-points): 2 s on 4 vCPUs (AMD EPYC).", "Our DFT code, HSE06 single point with band energies (4 atoms, 100 k-points, bands at 4 k-points): 77 s on 16 vCPUs (Intel Xeon).", "Our DFT code, r²SCAN single point with band energies (4 atoms, 432 k-points, bands at 4 k-points): 4 s on 4 vCPUs (AMD EPYC).", "Our DFT code, r²SCAN DFPT Γ-point phonons, permittivity and Born charges with their ground state (4 atoms, 196 k-points, further k-points of its own for the field's response): 13 s on 4 vCPUs (AMD EPYC).", "pydefect, finite-size charge corrections, 15 runs: 2 to 6 s each on 4 vCPUs (AMD EPYC), summing to 42 s.", "Its runs, timed or not, include those on the perfect crystal, and the semilocal search for the defect's structures."]}}